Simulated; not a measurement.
{"material": "amorphous Hf₉₄Zr₆ oxynitride with 45% N", "family": "amorphous high-κ oxides", "design": {"base": "Hf", "second": "Zr", "second_percent": 6, "third": null, "third_percent": 0, "fourth": null, "fourth_percent": 0, "nitrogen": 45}, "nominal_atomic_percent": {"Hf": 35.71, "N": 27.91, "O": 34.11, "Zr": 2.28}, "method": "One cell of this glass, which learned potentials quenched from the melt and DFT then relaxed. One cell's values scatter about the glass's. Springs kept the hot anions from pairing. So fast a quench leaves more disorder than a real glass has, and the composition may really crystallise or unmix. VASP then calculated the cells in r²SCAN+rVV10 at one k-point, without spin. A cell counts as relaxed if no force is over 0.15 eV/Å. A learned potential proposes how the ions follow a strain or a field, and directions in which it slides are pinned. That can leave one cell's modulus a fifth too high. The moduli are Voigt's averages, an upper bound. Neighbours are counted within 1.32 times the cation's usual distance to its three nearest anions, and their means are over the cations. The mean bond length averages each kind of bond's median. The formation energy is from the elements' crystals and molecules, whose runs had their own cutoff and k-meshes, with no correction. The electrons' responses are plain r²SCAN's. The spectrum is of independent electrons on a finer mesh, with the empty bands raised by HSE06's shift. Tauc's line is fitted where α is 30,000 to 200,000 per cm, and no gap is given where it ends well below the cells' lowest transitions. The index is at 633 nm, from ε∞ in a finite field, with that spectrum's dispersion.", "check_against_measurements": {"summary": "Against measurements on dense films and bulk glasses of oxides and oxynitrides, this method's mean error, and its root-mean-square error in a change, were: density 1% low and 5% (45 cases); Young's modulus 18% low and 21% (29 cases); index 1% high and 3% (34 cases); dielectric constant κ 3% low and 37% (76 cases); Tauc gap 13% low and 23% (31 cases, and 1 with no value). Over amorphous materials of all sorts, they were 1% high and 2% for 50 bond lengths, and 1% high and 13% for 53 coordination numbers. No formation energy or thermal conductivity was compared.", "properties": {"density": {"bar": "met", "least_change_taken_as_resolved": "12%"}, "Young's modulus": {"bar": "missed, with an error in a change of 21% (23% among films), against a bar of 11% and 64% for predicting no change", "least_change_taken_as_resolved": "26%"}, "refractive index": {"bar": "missed, with an error in a change of 4.1% among films, against a bar of 3.5% and 19% for predicting no change", "least_change_taken_as_resolved": "7%"}, "dielectric constant κ": {"bar": "missed, with an error in a change of 37% (45% among films), against a bar of 15% and 90% for predicting no change", "least_change_taken_as_resolved": "57%"}, "Tauc gap": {"bar": "missed, with an error in a change of 23%, against a bar of 9% and 39% for predicting no change", "least_change_taken_as_resolved": "26%"}, "mean bond length": {"bar": "missed, with an error in a change of 2.7% among films, against a bar of 2% and 22% for predicting no change", "least_change_taken_as_resolved": "4%"}, "mean coordination number": {"bar": "missed, with an error in a change of 13% (15% among films), against a bar of 10% and 69% for predicting no change", "least_change_taken_as_resolved": "17%"}}}, "atoms_in_the_cell": {"Hf": 36, "N": 28, "O": 34, "Zr": 2}, "density_g_per_cm3": 9.67, "youngs_modulus_gpa": 180.162, "mean_coordination": 5.947, "mean_bond_length_angstrom": 2.14, "formation_energy_ev_per_atom": -2.75, "static_dielectric_constant": 23.619, "refractive_index": 2.449, "tauc_gap_ev": 3.479, "bulk_modulus_gpa": 154.368, "shear_modulus_gpa": 69.002, "electronic_dielectric_constant": 5.632, "hse06_gap_between_levels_at_gamma_ev": 3.599, "failures": [], "structure_from_the_learned_potential": {"cubic_cell_side_angstrom": 10.915, "positions_angstrom": {"Hf": [[8.007, 5.517, 6.044], [8.338, 6.561, 1.111], [10.31, 4.62, 9.257], [3.488, 1.264, 0.392], [5.484, 10.9, 7.966], [2.305, 7.577, 4.093], [8.35, 0.385, 5.382], [10.378, 2.597, 6.338], [4.766, 3.278, 9.151], [9.973, 5.278, 3.252], [6.889, 10.892, 2.729], [2.639, 5.411, 8.823], [5.244, 7.413, 7.687], [0.629, 10.702, 5.21], [0.868, 2.333, 3.578], [6.272, 2.691, 5.734], [3.011, 8.616, 9.885], [0.983, 5.401, 5.737], [0.572, 0.676, 8.878], [1.33, 6.69, 0.888], [8.798, 8.736, 7.459], [9.579, 8.313, 4.165], [9.709, 1.548, 0.64], [7.023, 5.394, 9.428], [6.344, 8.493, 10.637], [4.174, 1.345, 3.536], [2.752, 2.165, 6.376], [4.529, 5.636, 0.793], [3.57, 4.497, 3.662], [3.011, 9.524, 6.966], [10.048, 8.869, 10.159], [5.905, 8.465, 4.765], [1.509, 3.505, 0.593], [6.488, 1.514, 0.152], [6.764, 3.515, 2.865], [1.111, 10.122, 1.52]], "N": [[6.03, 10.153, 1.003], [8.282, 4.659, 7.882], [6.456, 6.391, 0.29], [5.219, 4.785, 2.532], [6.749, 1.428, 4.26], [1.229, 3.424, 5.359], [0.944, 0.997, 6.888], [1.085, 5.133, 10.333], [2.85, 5.852, 5.062], [1.928, 9.103, 5.365], [7.017, 4.265, 4.787], [3.852, 0.519, 6.963], [8.325, 2.085, 6.479], [10.194, 1.333, 4.623], [1.703, 1.744, 10.421], [5.323, 1.865, 1.87], [0.307, 6.767, 4.215], [4.949, 9.137, 9.073], [10.262, 2.613, 8.467], [7.714, 9.54, 4.063], [3.589, 3.886, 10.748], [8.393, 8.454, 0.345], [4.893, 1.156, 9.826], [6.683, 3.419, 10.077], [0.968, 8.476, 0.021], [4.258, 2.887, 4.959], [4.911, 9.015, 6.367], [5.013, 5.434, 8.642]], "O": [[2.201, 1.025, 4.499], [9.879, 7.61, 8.639], [7.123, 7.611, 8.575], [3.071, 7.455, 7.991], [8.257, 1.14, 10.063], [8.514, 6.872, 3.244], [6.026, 2.136, 7.706], [2.213, 8.441, 2.226], [8.353, 4.505, 2.172], [10.41, 6.374, 1.547], [10.878, 9.626, 3.197], [8.968, 7.366, 5.953], [0.813, 5.36, 7.744], [9.808, 9.732, 5.825], [4.53, 7.93, 0.66], [3.014, 6.629, 10.429], [2.934, 0.212, 2.261], [8.049, 1.487, 1.781], [9.886, 10.193, 8.545], [2.708, 2.857, 2.525], [0.377, 3.97, 2.489], [3.069, 3.523, 7.881], [9.812, 4.646, 5.297], [3.051, 10.166, 0.229], [1.911, 9.93, 8.68], [10.305, 3.311, 0.097], [5.062, 10.37, 3.658], [8.914, 5.579, 10.347], [7.376, 10.338, 7.067], [10.638, 10.764, 10.902], [4.445, 7.896, 3.528], [6.354, 6.848, 5.956], [2.723, 5.721, 2.076], [0.311, 1.186, 1.979]], "Zr": [[8.103, 2.541, 8.466], [4.199, 9.368, 2.003]]}}, "structure_relaxed_by_dft": {"cubic_cell_side_angstrom": 10.901, "positions_angstrom": {"Hf": [[8.004, 5.525, 6.029], [8.319, 6.552, 1.125], [10.297, 4.648, 9.251], [3.487, 1.275, 0.414], [5.456, 10.866, 7.935], [2.331, 7.57, 4.079], [8.343, 0.386, 5.367], [10.358, 2.623, 6.306], [4.742, 3.255, 9.113], [9.961, 5.251, 3.241], [6.902, 10.876, 2.722], [2.627, 5.401, 8.834], [5.235, 7.387, 7.67], [0.623, 10.697, 5.191], [0.9, 2.335, 3.553], [6.27, 2.706, 5.747], [3.002, 8.603, 9.889], [0.987, 5.426, 5.741], [0.558, 0.685, 8.868], [1.331, 6.687, 0.932], [8.773, 8.717, 7.444], [9.611, 8.297, 4.165], [9.69, 1.543, 0.64], [7.012, 5.379, 9.42], [6.326, 8.487, 10.63], [4.196, 1.331, 3.551], [2.743, 2.163, 6.361], [4.515, 5.638, 0.807], [3.569, 4.493, 3.685], [2.959, 9.482, 6.967], [10.045, 8.847, 10.133], [5.89, 8.499, 4.762], [1.488, 3.485, 0.587], [6.485, 1.512, 0.148], [6.768, 3.505, 2.869], [1.124, 10.129, 1.495]], "N": [[6.0, 10.129, 1.013], [8.254, 4.647, 7.859], [6.439, 6.382, 0.302], [5.206, 4.751, 2.524], [6.711, 1.431, 4.266], [1.233, 3.448, 5.318], [0.922, 1.023, 6.866], [1.082, 5.125, 10.329], [2.864, 5.871, 5.107], [1.882, 9.071, 5.359], [7.012, 4.276, 4.78], [3.792, 0.511, 6.983], [8.316, 2.071, 6.473], [10.175, 1.349, 4.595], [1.69, 1.718, 10.4], [5.319, 1.847, 1.868], [0.332, 6.748, 4.16], [4.938, 9.12, 9.075], [10.236, 2.618, 8.449], [7.719, 9.523, 4.042], [3.571, 3.879, 10.732], [8.381, 8.443, 0.333], [4.887, 1.155, 9.829], [6.678, 3.404, 10.046], [0.974, 8.469, 0.043], [4.259, 2.882, 4.962], [4.889, 9.027, 6.382], [5.006, 5.417, 8.629]], "O": [[2.211, 1.029, 4.499], [9.882, 7.577, 8.612], [7.11, 7.604, 8.549], [3.062, 7.455, 8.004], [8.246, 1.114, 10.057], [8.531, 6.858, 3.242], [6.009, 2.106, 7.704], [2.218, 8.444, 2.211], [8.343, 4.487, 2.163], [10.387, 6.34, 1.521], [10.888, 9.639, 3.184], [9.004, 7.352, 5.938], [0.809, 5.341, 7.751], [9.793, 9.731, 5.808], [4.522, 7.92, 0.645], [2.984, 6.616, 10.451], [2.949, 0.216, 2.273], [8.039, 1.49, 1.79], [9.845, 10.168, 8.517], [2.73, 2.848, 2.511], [0.39, 3.968, 2.465], [3.07, 3.539, 7.849], [9.806, 4.652, 5.288], [3.048, 10.165, 0.235], [1.871, 9.904, 8.684], [10.276, 3.303, 0.084], [5.084, 10.336, 3.653], [8.891, 5.579, 10.333], [7.348, 10.306, 7.038], [10.613, 10.746, 10.872], [4.446, 7.873, 3.529], [6.361, 6.875, 5.942], [2.738, 5.752, 2.135], [0.319, 1.205, 1.953]], "Zr": [[8.111, 2.514, 8.461], [4.196, 9.353, 1.998]]}}, "run_times": ["melt and quench on the learned potential PET-MAD-S 1.6 (with VASP's single points, to correct its pressure), 6 runs (100 atoms): 7,684 to 10,825 s each on 4 vCPUs (AMD EPYC).", "r²SCAN+rVV10 relaxation in VASP, 6 runs (100 atoms): 591 to 1,983 s each on 16 vCPUs (AMD EPYC, Intel Xeon).", "r²SCAN response to a field in VASP, 4 runs (100 atoms): 1,349 to 2,918 s each on 16 vCPUs (AMD EPYC, Intel Xeon).", "r²SCAN+rVV10 force constants in VASP, 4 runs (100 atoms): 606 to 1,204 s each on 16 vCPUs (Intel Xeon).", "r²SCAN+rVV10 elastic constants in VASP, 5 runs (100 atoms): 1,030 to 1,900 s each on 16 vCPUs (AMD EPYC, Intel Xeon).", "HSE06 levels in VASP, 4 runs (100 atoms): 208 to 482 s each on 16 vCPUs (AMD EPYC, Intel Xeon).", "r²SCAN optical spectrum in VASP, 4 runs (100 atoms): 585 to 1,104 s each on 16 vCPUs (AMD EPYC, Intel Xeon).", "r²SCAN+rVV10 elastic constants in VASP, with no result: 998 s on 16 vCPUs (Intel Xeon)."]}